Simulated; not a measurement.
{"material": "K(110) on LaAlO₃(10−10) (rhombohedral perovskite structure)", "family": "metal films on oxides and halides", "design": {"metal": "K(110)", "substrate": "LaAlO3(10-10)"}, "interface": "K(110) on LaAlO₃(10−10) (rhombohedral perovskite structure)", "metal_structure": "bcc", "model": "A clean film on a clean face, at 0 K. It is strained to a common cell with at least six of its atoms to a layer, and never to a smaller one or a multiple of that, even where the two lattices match, so it usually meets the face at many different sites. The work of adhesion is the work to part them, or twice the metal's surface energy if that is less. The contact angle follows from it by the Young–Dupré equation.", "method": "r²SCAN+rVV10 with PAW at 450 eV, in the DFT code. The learned potential PET-MAD searched for the face's reconstruction and the film's placing, and DFT relaxed the lowest that it found, with the ceramic's lower half held and the film's outer layers rigid. There is no dipole correction. Each material's crystal and surface energy, and an insulator's band edges, were calculated once beforehand, and aren't among this design's timed runs.", "check_against_measurements": {"summary": "The work of adhesion was compared with published wetting, mostly read at second hand (Harding 1970, Ogino 1973, Li 1992, Gladkikh 2015, and others). Nearly all is of liquid drops, whose works were divided by 0.78, the median ratio of the liquids' measured tensions to the calculated surface energies. On 46 pairs, changes were 0.73 J/m² off, against 0.84 for predicting none, but changes of substrate alone were no better than predicting none, and Fe, Co and Ni on silica came out about 1 J/m² too low. So the least change is supported only for a change of metal. A single contact angle, fitted to all pairs, does better, at 0.60. Pairs that reacted in the laboratory were left out, though some are allowed here, such as Ti on MgO. The angle was not scored, and the height and the barrier are unchecked. Three pairs that were found later, on Y₂O₃ and BaTiO₃, were missed by 0.4 to 0.6 J/m², and leave those figures nearly as they are. Only 16 of the listed crystals were compared, so the rest are unchecked, as are films of Sb, Bi and compounds.", "properties": {"work of adhesion": {"bar": "missed, with an error in a change of 0.73 J/m² where at most 0.45 was allowed, and 73% of signs right where 80% were needed", "least_change_taken_as_resolved": "0.8 J/m²"}}, "failed": {"a work of adhesion's change between two substrates": "an error in a change of 0.68 J/m², against a bar of 0.45 and 0.60 for predicting no change"}}, "warnings": ["A barrier below about 1 eV may be no barrier at all, since r²SCAN's Fermi level stops near its own conduction edge, which lies up to 0.8 eV below HSE06's."], "caution": "Some of these results are doubtful; see the notes after them.", "work_of_adhesion_J_per_m2": 0.26, "work_to_part_J_per_m2": 0.5, "work_to_part_before_sides_relax_J_per_m2": 0.74, "work_to_part_by_PET_MAD_J_per_m2": 0.55, "given_back_as_sides_relax_J_per_m2": {"film": 0.06, "ceramic": 0.18}, "contact_angle_degrees": 0, "metal_surface_energy_J_per_m2": 0.13, "ceramic_surface_energy_mean_of_both_faces_J_per_m2": 1.86, "first_layer_above_highest_ceramic_atom_angstrom": 1.7, "first_layer_to_nearest_ceramic_atom": {"K–O": {"least_angstrom": 2.52, "mean_angstrom": 2.69, "film_atoms": 7, "film_atoms_near_the_least": 7, "near_means_within_angstrom": 0.35}, "K–La": {"least_angstrom": 3.68, "mean_angstrom": 3.92, "film_atoms": 7, "film_atoms_near_the_least": 6, "near_means_within_angstrom": 0.35}, "K–Al": {"least_angstrom": 3.38, "mean_angstrom": 3.79, "film_atoms": 7, "film_atoms_near_the_least": 4, "near_means_within_angstrom": 0.35}}, "in_the_top_angstrom_of_a_cell_of_the_bare_face": "2 O and 2 La", "area_angstrom2": 140.0, "film_principal_strains": [0.0559, -0.0469], "angle_as_laid_between_film_shortest_in_plane_bond_and_face_shortest_repeat_degrees": 50.7, "k_mesh": [5, 1, 1], "electron_barrier_with_HSE06_edges_eV": 0.49, "ceramic_HSE06_gap_on_its_mesh_eV": 5.29, "barrier_range_over_the_middle_atoms_eV": 0.67, "barrier_definition": "The bulk's HSE06 conduction edge, lined up on the electrostatic potential at the slab's middle atoms, less the slab's r²SCAN+rVV10 Fermi level. The range is the span of those atoms' line-ups. That span is between single sites of a thin, relaxed slab, and isn't the mean's error. In 173 test designs the innermost atoms alone moved the mean by at most about 0.25 eV.", "bulk_HSE06_and_r2SCAN_edges_seconds_on_16_CPUs": 36, "crystals": ["LaAlO₃ is indexed in R-3c, with a = 5.353 Å, c = 13.077 Å, as DFT relaxed it. It started from the Crystallography Open Database's entry 1521190, which PET-MAD relaxed first."], "structure_relaxed_by_PET_MAD": {"cell_angstrom": [[-2.028, 4.954, 0.0], [-24.205, -9.908, 0.0], [0.0, 0.0, 34.096]], "elements": ["O", "O", "O", "O", "O", "O", "La", "La", "La", "La", "Al", "Al", "Al", "Al", "O", "O", "O", "O", "O", "O", "O", "O", "O", "O", "O", "O", "La", "La", "La", "La", "Al", "Al", "Al", "Al", "O", "O", "O", "O", "O", "O", "O", "O", "O", "O", "O", "O", "La", "La", "La", "La", "Al", "Al", "Al", "Al", "O", "O", "O", "O", "O", "O", "O", "O", "O", "O", "O", "O", "La", "La", "La", "La", "Al", "Al", "Al", "Al", "O", "O", "O", "O", "O", "O", "O", "O", "O", "O", "O", "O", "La", "La", "La", "La", "Al", "Al", "Al", "Al", "O", "O", "O", "O", "O", "O", "O", "O", "O", "O", "O", "O", "La", "La", "La", "La", "Al", "Al", "Al", "Al", "O", "O", "O", "O", "O", "O", "K", "K", "K", "K", "K", "K", "K", "K", "K", "K", "K", "K", "K", "K", "K", "K", "K", "K", "K", "K", "K", "K", "K", "K", "K", "K", "K", "K"], "positions_angstrom": [[-9.143, -3.412, 5.501], [-21.245, -8.366, 5.501], [-4.887, 3.45, 5.5], [-16.99, -1.504, 5.5], [-2.165, 1.704, 6.619], [-14.267, -3.25, 6.619], [-9.204, 1.975, 6.414], [-21.306, -2.979, 6.414], [-1.154, -0.43, 6.414], [-13.257, -5.385, 6.414], [-4.099, -1.662, 6.667], [-16.202, -6.616, 6.667], [-12.167, 0.79, 6.666], [-24.27, -4.164, 6.666], [-8.427, -0.256, 6.62], [-20.53, -5.211, 6.62], [-12.676, -0.862, 6.94], [-24.778, -5.816, 6.94], [-5.618, -0.837, 6.94], [-17.72, -5.791, 6.94], [-6.52, 1.701, 7.312], [-18.623, -3.254, 7.312], [-11.534, -3.302, 7.31], [-23.637, -8.256, 7.31], [-11.018, 1.032, 8.05], [-23.121, -3.922, 8.05], [-4.028, 1.285, 8.011], [-16.13, -3.669, 8.011], [-10.05, -1.262, 8.011], [-22.152, -6.216, 8.011], [-1.026, 2.49, 7.869], [-13.128, -2.465, 7.869], [-7.066, -0.016, 7.87], [-19.168, -4.97, 7.87], [-3.108, -1.03, 8.05], [-15.211, -5.984, 8.05], [-7.554, -1.738, 8.636], [-19.656, -6.692, 8.636], [-2.582, 3.373, 8.636], [-14.684, -1.581, 8.636], [-1.46, 0.888, 8.992], [-13.562, -4.066, 8.992], [-8.498, 0.82, 8.993], [-20.601, -4.134, 8.993], [-5.961, 0.223, 9.473], [-18.064, -4.731, 9.473], [-11.146, -4.558, 9.594], [-23.248, -9.512, 9.594], [-7.12, 2.866, 9.595], [-19.222, -2.089, 9.595], [-10.082, 1.654, 9.596], [-22.185, -3.3, 9.596], [-2.006, -0.817, 9.596], [-14.108, -5.771, 9.596], [-12.173, -1.861, 9.473], [-24.276, -6.816, 9.473], [-4.518, 2.408, 10.194], [-16.621, -2.546, 10.194], [-9.612, -2.408, 10.194], [-21.715, -7.362, 10.194], [-10.59, 0.066, 10.485], [-22.679, -4.888, 10.482], [-3.48, -0.044, 10.49], [-15.584, -4.999, 10.49], [-2.98, 4.367, 11.197], [-15.094, -0.59, 11.217], [-8.001, -0.378, 10.996], [-20.122, -5.337, 10.999], [-1.958, 2.092, 10.989], [-14.06, -2.868, 10.996], [-5.049, 0.818, 11.042], [-17.153, -4.135, 11.036], [-11.106, -1.647, 11.036], [-23.205, -6.6, 11.036], [-7.155, -2.731, 11.217], [-19.252, -7.681, 11.217], [-11.63, -3.326, 11.74], [-23.735, -8.271, 11.749], [-6.61, 1.644, 11.742], [-18.703, -3.306, 11.745], [-5.55, -0.756, 12.01], [-17.656, -5.71, 12.006], [-12.567, -0.878, 12.002], [-24.655, -5.804, 11.997], [-10.015, -1.392, 12.643], [-22.106, -6.36, 12.635], [-3.05, -1.22, 12.59], [-15.17, -6.185, 12.584], [-11.127, 1.206, 12.57], [-23.23, -3.75, 12.574], [-26.222, -4.962, 12.805], [-14.111, -0.011, 12.799], [-6.036, -2.454, 12.796], [-18.156, -7.413, 12.797], [-4.107, 1.399, 12.633], [-16.19, -3.552, 12.64], [-8.588, 0.81, 13.47], [-20.681, -4.149, 13.456], [-1.552, 0.829, 13.408], [-13.632, -4.115, 13.464], [-2.427, 3.346, 13.706], [-14.557, -1.595, 13.788], [-7.475, -1.644, 13.791], [-19.606, -6.6, 13.809], [-6.758, 2.791, 14.105], [-18.879, -2.154, 14.104], [-11.946, -2.048, 14.134], [-24.093, -7.014, 14.102], [-5.908, 0.532, 14.158], [-18.035, -4.454, 14.123], [-8.993, -0.805, 14.015], [-21.132, -5.748, 14.034], [-2.953, 1.708, 13.99], [-15.056, -3.256, 14.027], [-10.935, -4.256, 14.1], [-23.028, -9.183, 14.116], [-3.953, 1.127, 15.251], [-16.046, -3.906, 15.267], [-10.125, -1.032, 15.284], [-22.378, -5.852, 15.228], [-14.839, -0.305, 16.259], [-12.621, 3.529, 17.811], [-8.971, 2.04, 16.157], [-20.75, -2.841, 16.166], [-18.598, 0.835, 17.786], [-27.232, -8.15, 17.572], [-24.279, -4.376, 16.85], [-15.63, 1.988, 20.789], [-11.202, 1.159, 21.424], [-6.898, 0.192, 20.17], [-22.35, -0.993, 19.978], [-18.104, -2.132, 21.398], [-28.909, -5.64, 21.317], [-24.505, -6.53, 20.859], [-15.073, -0.82, 24.847], [-12.774, 3.426, 24.847], [-8.447, 2.718, 24.847], [-21.699, -4.359, 24.847], [-19.4, -0.113, 24.847], [-28.325, -7.898, 24.847], [-26.026, -3.651, 24.847], [-16.087, 1.657, 28.596], [-11.76, 0.949, 28.596], [-7.433, 0.241, 28.596], [-22.713, -1.882, 28.596], [-18.386, -2.59, 28.596], [-29.339, -5.421, 28.596], [-25.012, -6.128, 28.596]]}, "structure_relaxed_by_DFT": {"cell_angstrom": [[-2.028, 4.954, 0.0], [-24.205, -9.908, 0.0], [0.0, 0.0, 34.096]], "elements": ["O", "O", "O", "O", "O", "O", "La", "La", "La", "La", "Al", "Al", "Al", "Al", "O", "O", "O", "O", "O", "O", "O", "O", "O", "O", "O", "O", "La", "La", "La", "La", "Al", "Al", "Al", "Al", "O", "O", "O", "O", "O", "O", "O", "O", "O", "O", "O", "O", "La", "La", "La", "La", "Al", "Al", "Al", "Al", "O", "O", "O", "O", "O", "O", "O", "O", "O", "O", "O", "O", "La", "La", "La", "La", "Al", "Al", "Al", "Al", "O", "O", "O", "O", "O", "O", "O", "O", "O", "O", "O", "O", "La", "La", "La", "La", "Al", "Al", "Al", "Al", "O", "O", "O", "O", "O", "O", "O", "O", "O", "O", "O", "O", "La", "La", "La", "La", "Al", "Al", "Al", "Al", "O", "O", "O", "O", "O", "O", "K", "K", "K", "K", "K", "K", "K", "K", "K", "K", "K", "K", "K", "K", "K", "K", "K", "K", "K", "K", "K", "K", "K", "K", "K", "K", "K", "K"], "positions_angstrom": [[-9.143, -3.412, 5.501], [-21.245, -8.366, 5.501], [-4.887, 3.45, 5.5], [-16.99, -1.504, 5.5], [-2.165, 1.704, 6.619], [-14.267, -3.25, 6.619], [-9.204, 1.975, 6.414], [-21.306, -2.979, 6.414], [-1.154, -0.43, 6.414], [-13.257, -5.385, 6.414], [-4.099, -1.662, 6.667], [-16.202, -6.616, 6.667], [-12.167, 0.79, 6.666], [-24.27, -4.164, 6.666], [-8.427, -0.256, 6.62], [-20.53, -5.211, 6.62], [-12.676, -0.862, 6.94], [-24.778, -5.816, 6.94], [-5.618, -0.837, 6.94], [-17.72, -5.791, 6.94], [-6.52, 1.701, 7.312], [-18.623, -3.254, 7.312], [-11.534, -3.302, 7.31], [-23.637, -8.256, 7.31], [-11.018, 1.032, 8.05], [-23.121, -3.922, 8.05], [-4.028, 1.285, 8.011], [-16.13, -3.669, 8.011], [-10.05, -1.262, 8.011], [-22.152, -6.216, 8.011], [-1.026, 2.49, 7.869], [-13.128, -2.465, 7.869], [-7.066, -0.016, 7.87], [-19.168, -4.97, 7.87], [-3.108, -1.03, 8.05], [-15.211, -5.984, 8.05], [-7.554, -1.738, 8.636], [-19.656, -6.692, 8.636], [-2.582, 3.373, 8.636], [-14.684, -1.581, 8.636], [-1.46, 0.888, 8.992], [-13.562, -4.066, 8.992], [-8.498, 0.82, 8.993], [-20.601, -4.134, 8.993], [-5.961, 0.223, 9.473], [-18.064, -4.731, 9.473], [-11.146, -4.558, 9.594], [-23.248, -9.512, 9.594], [-7.12, 2.866, 9.595], [-19.222, -2.089, 9.595], [-10.082, 1.654, 9.596], [-22.185, -3.3, 9.596], [-2.006, -0.817, 9.596], [-14.108, -5.771, 9.596], [-12.173, -1.861, 9.473], [-24.276, -6.816, 9.473], [-4.518, 2.408, 10.194], [-16.621, -2.546, 10.194], [-9.612, -2.408, 10.194], [-21.715, -7.362, 10.194], [-10.596, 0.068, 10.496], [-22.678, -4.893, 10.511], [-3.494, -0.052, 10.496], [-15.564, -4.983, 10.483], [-2.974, 4.343, 11.156], [-15.065, -0.611, 11.178], [-8.025, -0.39, 11.053], [-20.16, -5.376, 11.092], [-1.962, 2.103, 11.036], [-14.088, -2.881, 11.048], [-5.066, 0.83, 11.064], [-17.155, -4.131, 11.046], [-11.104, -1.66, 11.063], [-23.186, -6.608, 11.085], [-7.161, -2.705, 11.178], [-19.21, -7.661, 11.136], [-11.639, -3.363, 11.671], [-23.804, -8.297, 11.654], [-6.652, 1.674, 11.658], [-18.696, -3.279, 11.676], [-5.591, -0.739, 12.01], [-17.616, -5.698, 11.977], [-12.568, -0.898, 12.006], [-24.672, -5.805, 12.018], [-9.99, -1.444, 12.628], [-22.088, -6.454, 12.675], [-3.053, -1.204, 12.628], [-15.187, -6.187, 12.636], [-11.112, 1.193, 12.647], [-23.169, -3.769, 12.771], [-26.246, -4.916, 12.76], [-14.117, -0.008, 12.758], [-6.042, -2.46, 12.757], [-18.136, -7.421, 12.718], [-4.167, 1.452, 12.626], [-16.192, -3.5, 12.614], [-8.59, 0.768, 13.346], [-20.617, -4.183, 13.311], [-1.647, 0.812, 13.281], [-13.658, -4.108, 13.368], [-2.487, 3.356, 13.652], [-14.605, -1.587, 13.743], [-7.518, -1.718, 13.739], [-19.587, -6.607, 13.574], [-6.767, 2.759, 14.07], [-18.858, -2.189, 14.058], [-11.992, -2.057, 14.201], [-24.134, -6.938, 14.161], [-5.943, 0.511, 14.247], [-18.112, -4.499, 14.156], [-8.992, -0.807, 14.031], [-21.114, -5.715, 14.165], [-2.98, 1.714, 13.972], [-15.068, -3.267, 14.022], [-10.966, -4.222, 14.06], [-23.216, -9.064, 14.086], [-3.946, 1.017, 15.202], [-16.042, -4.062, 15.189], [-10.264, -0.904, 15.18], [-22.724, -5.149, 14.78], [-14.86, -0.301, 16.223], [-12.467, 3.8, 17.736], [-8.668, 2.262, 16.246], [-20.964, -2.906, 16.047], [-18.413, 0.77, 17.724], [-27.476, -8.542, 17.609], [-24.382, -4.308, 16.722], [-15.515, 2.048, 20.675], [-11.185, 1.25, 21.276], [-6.922, 0.301, 20.311], [-22.308, -1.196, 20.082], [-18.047, -2.2, 21.199], [-28.892, -5.575, 21.267], [-24.59, -6.3, 20.723], [-14.818, -0.71, 24.669], [-12.519, 3.537, 24.669], [-8.192, 2.829, 24.669], [-21.444, -4.248, 24.669], [-19.145, -0.002, 24.669], [-28.07, -7.787, 24.669], [-25.771, -3.54, 24.669], [-15.832, 1.768, 28.418], [-11.505, 1.06, 28.418], [-7.178, 0.352, 28.418], [-22.458, -1.771, 28.418], [-18.131, -2.479, 28.418], [-29.084, -5.31, 28.418], [-24.757, -6.018, 28.418]]}, "work_of_adhesion_is_capped": "The calculated work to part is larger than the metal's own work of cohesion, so the work of adhesion is the latter. The work to part is the interface's, and a margin of under about 0.1 J/m² doesn't settle which would break first.", "notes_on_the_results": {"warnings": ["The first layer's atoms have moved sideways against one another by 0.9 Å in rms, so that layer has turned or rearranged under the rest of the film, and the results are for that structure. In PET-MAD this placing takes 0.55 J/m² to part, against a median of 0.53 for all 16."]}, "run_times": ["search of a film's placings with PET-MAD (148 atoms): 213 s on 16 vCPUs (AMD EPYC).", "r²SCAN+rVV10 relaxation of a slab, 5 runs (28 to 148 atoms): 27 to 1,205 s each on 16 vCPUs (AMD EPYC).", "r²SCAN+rVV10 levels of a slab (148 atoms): 132 s on 16 vCPUs (AMD EPYC)."]}